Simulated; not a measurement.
{"subject": "a clean grain boundary", "material": "Cu (fcc)", "boundary": "Σ85 (760)[001] symmetric tilt boundary", "method": "Plane-wave PAW DFT in our DFT code, at 0 K, without vibrations or spin–orbit coupling. The cell is a periodic bicrystal of 142 atoms, with two equivalent boundaries about 14 Å apart. r²SCAN relaxed its atoms (to 0.01 eV/Å, from a shaken start in place of the program's test for saddles) and its third vector, with the other two held at r²SCAN's bulk lattice. The boundary's energy is the bicrystal's excess over the perfect crystal, on the same k-points in the plane. The work of separation is the energy to part one boundary into two faces in the same repeat, so it has no plastic work and no larger reconstruction. The faces are as the cut leaves them, and may keep part of the boundary. r²SCAN relaxed the faces on a coarser mesh, and their energy is on the bicrystal's. The values in PBEsol and RPBE are single points on r²SCAN's structures, scaled evenly to each method's own bulk volume. The bicrystal's mesh has 64 k-points, a Gaussian smearing of 0.15 eV is extrapolated to none, and the smooth cutoff's middle is 450 eV in r²SCAN, 450 eV in PBEsol and 450 eV in RPBE. The search for lower electronic states was on for these energies.", "search": "Potentials only proposed the structures. 9,543 trials, many with annealing, varied the grains' slide and the boundary's number of atoms, in one coincidence cell alone. Most ran on the learned potential NEP89, and the learned potential PET-MAD ranked the best. The first two searches, which were independent, ended on the same energy. r²SCAN relaxed 4 candidates, and this is the lowest that ended soundly, or the simplest within 0.003 J/m² plus 0.7% of it. The cut is the weakest that the potential found among 101 flat and wavy ones, with the two weakest compared in r²SCAN.", "lab_check": "This sort missed its lab check, of clean boundaries in metals. The median of three of our higher-energy boundaries stood for a polycrystal. The energies were measured hot, and ours are at 0 K. Works of separation are unchecked.", "our_tests": "These are of samples from all our crystals. Of 62 boundaries searched again, about three times as long and from other seeds, 4 fell by 3 to 5% in energy and no other by over 1%. In 30, grains 1.7 times as thick changed the energy by 1.3% on average (at most 6.5%), and the excess volume by 0.03 Å (10% of its mean). Relaxing 13 again, with no symmetry and the program's own tolerances and test for saddles, left 12 within 0.5%, while one grain of the other transformed. On six, VASP's r²SCAN was within 3% of our DFT code's in the work of separation, and in the energy within 4%, or 0.003 J/m² for a twin of 0.02.", "doubts": ["Some of these results are doubtful; see the notes after them."], "geometry": {"relation": "The upper grain is the lower one turned by 180° about the boundary's normal.", "disorientation_deg": 8.8, "lower_grain's_directions": {"x": "[001]", "y": "[6-70]"}, "r²SCAN_lattice_constants_A": [3.576, 3.576, 3.576], "in_series": ["symmetric tilt about [001], at 81.2° (the tilt angle, which is 0° on (100))"]}, "work_of_separation_J_m2": {"r²SCAN": 3.33, "PBEsol": 3.5, "RPBE": 2.38}, "r²SCAN_form": {"about": "A bond joins atoms within 3.05 Å. An atom is disturbed if its nearest shells, of twelve or more atoms, lie, as a root mean square, over a tenth of the shortest bond from their places in either grain. A hole's radius is the distance from its middle to the nearest nucleus. Counts are for one boundary.", "repeat_in_coincidence_cells": 1, "repeat's_area_A2": 58.9, "the_boundary's_plane_is": "a mirror", "disturbed_atoms_per_nm2": 10.2, "net_bonds_missing_per_nm2": 5.1, "bonds_cut_in_separation_per_nm2": 62.8, "shortest_distances_A": {"bicrystal": {"Cu–Cu": 2.29}, "bulk": {"Cu–Cu": 2.53}}, "roomiest_hole's_radius_A": {"bicrystal": 1.96, "bulk": 1.79}}, "r²SCAN_sites": {"about": "The 12 most disturbed of the boundary's unlike sites, and then the bulk's.", "columns": ["element", "height_over_the_boundary_A", "in_each_repeat", "bonds", "shortest_bond_A", "mean_bond_A", "voronoi_volume_A3", "bader_charge_e"], "rows": [["Cu", 1.14, 2, 10, 2.29, 2.44, 11.1, -0.06], ["Cu", 0.0, 1, 13, 2.63, 2.69, 13.6, 0.07], ["Cu", 1.79, 2, 11, 2.36, 2.56, 12.3, 0.01], ["Cu", 0.0, 1, 11, 2.45, 2.48, 11.5, 0.01], ["Cu", 3.5, 2, 12, 2.36, 2.53, 11.2, 0.0], ["Cu", 4.38, 2, 12, 2.41, 2.54, 11.5, 0.0], ["Cu", 2.79, 2, 12, 2.42, 2.57, 11.8, 0.01], ["Cu", 0.0, 1, 12, 2.52, 2.56, 11.8, 0.0], ["Cu", 0.0, 1, 12, 2.52, 2.54, 11.6, 0.0], ["Cu", 0.0, 1, 12, 2.52, 2.53, 11.4, 0.0], ["Cu", 0.0, 1, 12, 2.51, 2.52, 11.3, 0.0], ["Cu", 5.38, 2, 12, 2.44, 2.54, 11.5, 0.0], ["Cu", "bulk", null, 12, 2.53, 2.53, 11.4, 0.0]]}, "r²SCAN_other_forms": [{"repeat_in_coincidence_cells": 1, "excess_volume_A3_per_A2": 0.12}, {"repeat_in_coincidence_cells": 1, "excess_volume_A3_per_A2": 0.1}], "r²SCAN_structure": {"about": "The relaxed bicrystal, in Cartesian Å. One boundary lies at z = 13.85, and the other at about 0.", "cell": [[3.576, 0.0, 0.0], [1.788, 16.483, 0.0], [0.0, 0.0, 27.708]], "atoms": ["Cu 4.47 11.22 0.00", "Cu 2.68 2.35 0.00", "Cu 4.47 16.28 0.00", "Cu 2.68 7.60 0.00", "Cu 4.47 13.75 0.00", "Cu 2.68 4.94 0.00", "Cu 2.68 9.97 1.14", "Cu 2.68 12.47 1.25", "Cu 0.89 1.04 1.26", "Cu 2.68 14.98 1.26", "Cu 0.89 3.60 1.26", "Cu 0.89 6.16 1.30", "Cu 4.47 8.58 1.79", "Cu 4.47 11.12 2.44", "Cu 4.47 13.66 2.52", "Cu 2.68 2.25 2.52", "Cu 4.47 16.19 2.52", "Cu 2.68 4.79 2.55", "Cu 2.68 7.28 2.79", "Cu 2.68 9.75 3.50", "Cu 2.68 12.30 3.74", "Cu 2.68 14.83 3.78", "Cu 0.89 0.88 3.78", "Cu 0.89 3.42 3.79", "Cu 0.89 5.94 3.91", "Cu 4.47 8.41 4.38", "Cu 4.47 10.93 4.89", "Cu 4.47 13.47 5.02", "Cu 4.47 16.00 5.04", "Cu 2.68 2.05 5.04", "Cu 2.68 4.58 5.10", "Cu 2.68 7.09 5.38", "Cu 2.68 9.57 5.95", "Cu 2.68 12.10 6.24", "Cu 2.68 14.63 6.29", "Cu 0.89 0.68 6.30", "Cu 0.89 3.22 6.32", "Cu 0.89 5.74 6.46", "Cu 0.89 8.24 6.93", "Cu 4.47 10.74 7.39", "Cu 4.47 13.26 7.54", "Cu 4.47 15.80 7.56", "Cu 2.68 1.85 7.56", "Cu 2.68 4.38 7.62", "Cu 2.68 6.91 7.91", "Cu 2.68 9.40 8.47", "Cu 2.68 11.90 8.76", "Cu 2.68 14.43 8.81", "Cu 0.89 0.48 8.82", "Cu 0.89 3.01 8.83", "Cu 0.89 5.55 8.96", "Cu 0.89 8.08 9.47", "Cu 4.47 10.54 9.94", "Cu 4.47 13.06 10.06", "Cu 4.47 15.60 10.08", "Cu 2.68 1.65 10.08", "Cu 2.68 4.18 10.11", "Cu 2.68 6.73 10.36", "Cu 2.68 9.20 11.07", "Cu 2.68 11.70 11.30", "Cu 0.89 0.30 11.34", "Cu 2.68 14.24 11.34", "Cu 0.89 2.83 11.34", "Cu 0.89 5.36 11.41", "Cu 0.89 7.91 12.07", "Cu 4.47 10.32 12.56", "Cu 4.47 12.88 12.59", "Cu 2.68 1.50 12.59", "Cu 4.47 15.44 12.60", "Cu 2.68 4.01 12.61", "Cu 2.68 6.51 12.71", "Cu 0.89 5.26 13.85", "Cu 2.68 14.14 13.85", "Cu 0.89 0.21 13.85", "Cu 2.68 8.88 13.85", "Cu 0.89 2.73 13.85", "Cu 2.68 11.55 13.85", "Cu 2.68 6.51 15.00", "Cu 2.68 4.01 15.10", "Cu 4.47 15.44 15.11", "Cu 4.47 12.88 15.11", "Cu 2.68 1.50 15.11", "Cu 4.47 10.32 15.15", "Cu 0.89 7.91 15.64", "Cu 0.89 5.36 16.30", "Cu 0.89 2.83 16.37", "Cu 2.68 14.24 16.37", "Cu 0.89 0.30 16.37", "Cu 2.68 11.70 16.40", "Cu 2.68 9.20 16.64", "Cu 2.68 6.73 17.35", "Cu 2.68 4.18 17.59", "Cu 2.68 1.65 17.63", "Cu 4.47 15.60 17.63", "Cu 4.47 13.06 17.65", "Cu 4.47 10.54 17.77", "Cu 0.89 8.08 18.24", "Cu 0.89 5.55 18.75", "Cu 0.89 3.01 18.88", "Cu 0.89 0.48 18.89", "Cu 2.68 14.43 18.90", "Cu 2.68 11.90 18.95", "Cu 2.68 9.40 19.24", "Cu 2.68 6.91 19.80", "Cu 2.68 4.38 20.09", "Cu 2.68 1.85 20.15", "Cu 4.47 15.80 20.15", "Cu 4.47 13.26 20.17", "Cu 4.47 10.74 20.32", "Cu 0.89 8.24 20.78", "Cu 0.89 5.74 21.24", "Cu 0.89 3.22 21.39", "Cu 0.89 0.68 21.41", "Cu 2.68 14.63 21.41", "Cu 2.68 12.10 21.47", "Cu 2.68 9.57 21.76", "Cu 2.68 7.09 22.33", "Cu 2.68 4.58 22.61", "Cu 2.68 2.05 22.67", "Cu 4.47 16.00 22.67", "Cu 4.47 13.47 22.68", "Cu 4.47 10.93 22.81", "Cu 4.47 8.41 23.33", "Cu 0.89 5.94 23.80", "Cu 0.89 3.42 23.92", "Cu 0.89 0.88 23.93", "Cu 2.68 14.83 23.93", "Cu 2.68 12.30 23.97", "Cu 2.68 9.75 24.21", "Cu 2.68 7.28 24.92", "Cu 2.68 4.79 25.16", "Cu 4.47 16.19 25.19", "Cu 2.68 2.25 25.19", "Cu 4.47 13.66 25.19", "Cu 4.47 11.12 25.26", "Cu 4.47 8.58 25.92", "Cu 0.89 6.16 26.41", "Cu 0.89 3.60 26.45", "Cu 2.68 14.98 26.45", "Cu 0.89 1.04 26.45", "Cu 2.68 12.47 26.46", "Cu 2.68 9.97 26.56"]}, "notes_on_the_results": {"doubts": ["Few or none of the search's random starts led straight to this form, so a lower one may well exist.", "The grains are distorted even in their middles (an atom's neighbours lie up to 0.19 Å from their places), so the two boundaries interact. ", "Its other forms may differ from it only in their grains' thickness."]}, "run_times": ["search for the boundary's low forms, on the learned potential NEP89 (in LAMMPS) and the learned potential PET-MAD, 4 runs: 1,398 to 1,960 s each on 16 vCPUs (AMD EPYC).", "r²SCAN relaxation of the bulk, in our DFT code (1 atoms): 13 s on 16 vCPUs (AMD EPYC).", "r²SCAN relaxation of one form of the boundary, with single points of it and of the perfect crystal, in our DFT code, 4 runs (140 to 144 atoms): 349 to 400 s each on 32 vCPUs (AMD EPYC, Intel Xeon).", "r²SCAN single points of the bicrystal and the perfect crystal, in our DFT code, 3 runs (140 to 144 atoms): 2,762 to 3,413 s each on 32 vCPUs (AMD EPYC, Intel Xeon).", "search for the weakest cut, on the learned potential PET-MAD (142 atoms): 210 s on 16 vCPUs (AMD EPYC).", "r²SCAN relaxation and single point of the cleaved cell, in our DFT code, 2 runs (142 atoms): 2,566 to 3,257 s each on 32 vCPUs (AMD EPYC).", "PBEsol relaxation of the bulk, in our DFT code (1 atoms): 12 s on 16 vCPUs (AMD EPYC).", "PBEsol single points of the bicrystal and the perfect crystal, in our DFT code (71 atoms): 755 s on 32 vCPUs (AMD EPYC).", "PBEsol single point of the cleaved cell, in our DFT code (142 atoms): 780 s on 32 vCPUs (AMD EPYC).", "RPBE relaxation of the bulk, in our DFT code (1 atoms): 13 s on 16 vCPUs (AMD EPYC).", "RPBE single points of the bicrystal and the perfect crystal, in our DFT code (71 atoms): 1,867 s on 32 vCPUs (Intel Xeon).", "RPBE single point of the cleaved cell, in our DFT code (142 atoms): 966 s on 32 vCPUs (AMD EPYC)."]}